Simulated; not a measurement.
{"material": "MgB₂ on 3C-SiC(001)", "family": "contacts to silicon carbide", "design": {"semiconductor": "3C-SiC", "face": "(001)", "contact": "MgB2"}, "name": "MgB₂ on 3C-SiC(001)", "semiconductor": "3C-SiC", "semiconductor_face": "(001)", "contact": "MgB2", "contact_structure": "relaxed from COD 1000026", "contact_space_group": "P6/mmm", "spin": "none, so any magnetic order is left out", "terminating_element": null, "segregated_element": null, "method": "Periodic cells of alternating semiconductor and contact, each with two interfaces and its own orientation of the contact, which takes the strain. The learned potential PET-MAD chose each cell's endings and arrangement. Our DFT code then relaxed all but the semiconductor's middle in r²SCAN (PAW, 480 eV). A barrier joins r²SCAN's Fermi level to the bulk's HSE06 band edges through the electrostatic potential in that middle, with spin–orbit coupling in the valence edge. It and the interface energy are means of the cell's two interfaces. The interface energy is against the bulk semiconductor and the strained contact, whose strain energy is the learned potential's, at the chemical potentials given, which are in the middle of any range that is left free, and against the pure element for any added atoms. That with no reservoir has each cell at the potentials that favour it least, of those that the two crystals allow. A relaxation has settled once its forces are under 0.12 eV/Å and the next step promises under 0.03 eV, or once they are under 0.35 eV/Å and two steps have gained under 0.03 eV.", "check_against_measurements": {"summary": "This method failed its comparison with measurements on such contacts. Against 8 published barriers of cleanly laid or reacted contacts on bare 6H-SiC, it was 0.39 eV off (root mean square), and 0.18 eV too high on average. Seven more, on oxygen-covered 3C-SiC, were 0.71 eV too low. Over all 15, the difference between two contacts was 0.51 eV off, which is worse than the 0.41 eV of predicting none, and had the right sign in only 12 of 23 pairs that differ by 0.2 eV or more. Most compounds, and interface energies, are unchecked. The calculated gaps are 0.11 to 0.14 eV under the measured ones in Hara's thesis (Kyoto University). So these values are this method's, and aren't known to be a real contact's.", "properties": {}}, "notes": ["every interface is clean and at 0 K; the search lets the outer 3 to 4 Å of each crystal mix, which for a reactive metal can take up most or all of the contact, as that may be only 11 Å thick", "the search is short and can miss the lowest arrangement, and the barriers have no image lowering or band bending", "the k-mesh is shifted to leave out the zone's centre, so states at a band's very edge aren't sampled; a negative barrier means that the Fermi level lies in the band, and its size is rough", "VASP supplied the band edges' small steps from the k-mesh to the true extrema, and the spin–orbit shift"], "electron_barrier_eV": 0.31, "hole_barrier_eV": 1.92, "hse06_band_gap_eV": 2.22, "interface_energy_J_per_m2": 2.42, "interface_energy_with_no_reservoir_J_per_m2": 2.62, "values_are": "means over the cells", "cells_without_a_result": 0, "barrier_standard_error_eV": 0.19, "barrier_standard_error_is": "from the 0.27 eV by which such a contact's cells usually scatter", "chemical_potentials_against_the_elements_eV": {"Si": -0.36, "C": -0.36, "Mg": -0.27, "B": -0.14}, "cells": [{"contact_face": "(10-11)", "contact_strains_percent": [4.9, 0.3], "area_angstrom2": 56.9, "formula": "C66B46Mg24Si72", "electron_barrier_eV": 0.23, "hole_barrier_eV": 1.99, "interface_energy_J_per_m2": 2.42, "rough_electron_barriers_at_the_semiconductors_upper_and_lower_faces_from_the_field_in_its_middle_eV": [0.18, 0.29], "k_mesh": [4, 4, 1], "largest_force_eV_per_angstrom": 0.068, "relaxation_settled": true, "thickest_mixed_layer_angstrom": 0.0, "contact_atoms": 70, "contact_atoms_over_3.6_angstrom_from_the_semiconductors": 48, "structure_from_the_learned_potential": {"lattice_angstrom": [[6.157, 0.0, 0.0], [0.0, 9.236, 0.0], [-1.534, 1.03, 38.301]], "species": ["B", "B", "B", "B", "Mg", "Mg", "Mg", "Mg", "B", "B", "B", "B", "B", "B", "B", "B", "Mg", "Mg", "Mg", "Mg", "B", "B", "B", "B", "Si", "Si", "Si", "Si", "Si", "Si", "C", "C", "C", "C", "C", "C", "Si", "Si", "Si", "Si", "Si", "Si", "C", "C", "C", "C", "C", "C", "Si", "Si", "Si", "Si", "Si", "Si", "C", "C", "C", "C", "C", "C", "Si", "Si", "Si", "Si", "Si", "Si", "C", "C", "C", "C", "C", "C", "Si", "Si", "Si", "Si", "Si", "Si", "C", "C", "C", "C", "C", "C", "Si", "Si", "Si", "Si", "Si", "Si", "C", "C", "C", "C", "C", "C", "Si", "Si", "Si", "Si", "Si", "Si", "C", "C", "C", "C", "C", "C", "Si", "Si", "Si", "Si", "Si", "Si", "C", "C", "C", "C", "C", "C", "Si", "Si", "Si", "Si", "Si", "Si", "C", "C", "C", "C", "C", "C", "Si", "Si", "Si", "Si", "Si", "Si", "C", "C", "C", "C", "C", "C", "Si", "Si", "Si", "Si", "Si", "Si", "C", "C", "C", "C", "C", "C", "Si", "Si", "Si", "Si", "Si", "Si", "B", "B", "Mg", "Mg", "B", "B", "Mg", "Mg", "B", "B", "B", "B", "B", "B", "Mg", "Mg", "Mg", "Mg", "B", "B", "B", "B", "B", "B", "B", "B", "Mg", "Mg", "Mg", "Mg", "B", "B", "B", "B", "B", "B", "B", "B", "Mg", "Mg", "Mg", "Mg", "B", "B", "B", "B"], "cartesian_positions_angstrom": [[3.079, 5.53, -17.071], [-0.002, 5.53, -17.071], [4.616, 0.9, -17.011], [1.538, 0.884, -16.977], [3.076, 8.072, -16.71], [-0.006, 8.072, -16.71], [4.614, 3.444, -16.667], [1.535, 3.456, -16.661], [4.616, 6.109, -16.373], [1.537, 6.108, -16.372], [0.005, 1.454, -16.294], [3.069, 1.455, -16.294], [1.536, 7.199, -15.017], [4.616, 7.184, -14.97], [-0.002, 2.542, -14.849], [3.074, 2.543, -14.849], [3.096, 5.157, -14.779], [6.135, 5.16, -14.778], [4.614, 0.507, -14.723], [1.538, 0.495, -14.578], [0.009, 7.565, -14.236], [3.064, 7.558, -14.236], [4.617, 3.04, -14.12], [1.539, 3.049, -14.114], [6.158, 3.049, -12.666], [3.081, 3.049, -12.666], [5.853, 9.077, -12.466], [3.376, 9.08, -12.464], [2.705, 6.338, -12.41], [0.372, 6.339, -12.408], [6.15, 4.626, -11.559], [3.084, 4.626, -11.558], [0.002, 1.527, -11.538], [3.074, 1.528, -11.536], [3.089, 7.712, -11.246], [6.146, 7.713, -11.244], [4.618, 4.632, -10.435], [1.538, 1.53, -10.417], [1.539, 4.612, -10.41], [4.618, 1.546, -10.396], [1.539, 7.737, -10.224], [4.617, 7.678, -10.218], [4.616, 3.093, -9.32], [1.538, 3.075, -9.319], [1.538, 6.13, -9.252], [4.616, 0.04, -9.236], [4.617, 6.106, -9.236], [1.538, 0.06, -9.224], [3.078, 3.083, -8.2], [-0.001, 3.083, -8.201], [3.076, 6.131, -8.157], [0.001, 6.131, -8.157], [6.154, 0.033, -8.148], [3.08, 0.033, -8.147], [3.077, 7.698, -7.092], [-0.001, 7.698, -7.092], [3.076, 4.601, -7.079], [0.001, 4.601, -7.079], [3.08, 1.566, -7.075], [-0.002, 1.566, -7.076], [1.539, 7.697, -5.994], [4.617, 7.697, -5.995], [4.618, 4.611, -5.988], [1.539, 1.552, -5.986], [1.539, 4.61, -5.987], [4.618, 1.552, -5.984], [1.539, 3.081, -4.894], [1.539, 6.156, -4.905], [1.539, 0.003, -4.906], [4.617, 3.082, -4.894], [4.618, 6.157, -4.906], [4.618, 0.003, -4.905], [3.079, 0.0, -3.81], [3.079, 3.079, -3.81], [3.079, 6.157, -3.81], [6.157, 0.0, -3.81], [6.157, 3.079, -3.81], [6.157, 6.157, -3.81], [3.079, 1.539, -2.721], [3.079, 4.618, -2.721], [3.079, 7.696, -2.721], [6.157, 1.539, -2.721], [6.157, 4.618, -2.721], [6.157, 7.696, -2.721], [4.618, 7.696, -1.633], [4.618, 1.539, -1.633], [4.618, 4.618, -1.633], [1.539, 7.696, -1.633], [1.539, 1.539, -1.633], [1.539, 4.618, -1.633], [4.618, 0.0, -0.544], [4.618, 3.079, -0.544], [4.618, 6.157, -0.544], [1.539, 0.0, -0.544], [1.539, 3.079, -0.544], [1.539, 6.157, -0.544], [0.0, 6.157, 0.544], [0.0, 0.0, 0.544], [0.0, 3.079, 0.544], [3.079, 6.157, 0.544], [3.079, 0.0, 0.544], [3.079, 3.079, 0.544], [0.0, 7.696, 1.633], [0.0, 1.539, 1.633], [0.0, 4.618, 1.633], [3.079, 7.696, 1.633], [3.079, 1.539, 1.633], [3.079, 4.618, 1.633], [1.539, 4.618, 2.721], [1.539, 7.696, 2.721], [1.539, 1.539, 2.721], [4.618, 4.618, 2.721], [4.618, 7.696, 2.721], [4.618, 1.539, 2.721], [1.539, 6.157, 3.81], [1.539, 0.0, 3.81], [1.539, 3.079, 3.81], [4.618, 6.157, 3.81], [4.618, 0.0, 3.81], [4.618, 3.079, 3.81], [3.079, 3.084, 4.896], [3.079, 6.152, 4.892], [3.079, -0.007, 4.901], [6.157, 3.084, 4.896], [6.157, 6.152, 4.892], [6.157, -0.008, 4.9], [6.158, 1.542, 5.982], [3.079, 1.546, 5.984], [0.001, 7.674, 5.995], [6.157, 4.627, 5.995], [3.079, 4.627, 5.996], [3.079, 7.674, 5.995], [4.619, 1.547, 7.059], [1.539, 1.548, 7.059], [4.619, 7.664, 7.08], [1.54, 7.664, 7.081], [1.539, 4.63, 7.083], [4.619, 4.631, 7.083], [4.614, 9.22, 8.12], [1.544, 9.221, 8.119], [4.624, 3.098, 8.159], [1.533, 3.098, 8.16], [4.62, 6.139, 8.242], [1.539, 6.138, 8.242], [0.001, 0.004, 9.166], [3.079, 9.217, 9.19], [3.079, 3.082, 9.222], [6.157, 3.103, 9.252], [3.08, 6.131, 9.354], [6.158, 6.135, 9.354], [3.079, 1.515, 10.232], [0.0, 1.526, 10.238], [0.001, 7.753, 10.328], [3.08, 7.724, 10.387], [3.079, 4.546, 10.436], [6.157, 4.582, 10.518], [1.542, 1.539, 11.274], [4.615, 1.541, 11.275], [1.503, 7.989, 11.405], [4.659, 7.988, 11.407], [1.591, 4.312, 11.573], [4.568, 4.311, 11.574], [4.622, 0.19, 12.854], [1.538, 0.19, 12.853], [6.155, 6.277, 13.177], [3.077, 7.204, 13.382], [3.993, 5.016, 13.506], [2.16, 5.018, 13.506], [1.568, 2.515, 13.618], [4.596, 2.515, 13.62], [0.001, 0.562, 13.611], [3.08, 0.536, 13.643], [4.56, 6.034, 14.938], [1.599, 6.034, 14.939], [0.003, 1.531, 15.088], [3.082, 1.496, 15.125], [4.649, 8.737, 15.362], [1.511, 8.737, 15.362], [0.004, 4.086, 15.556], [3.081, 4.074, 15.575], [0.002, 6.569, 15.57], [3.079, 6.646, 15.709], [1.545, 2.044, 15.862], [4.616, 2.044, 15.862], [3.081, 7.763, 17.082], [0.002, 7.732, 17.035], [4.622, 3.153, 17.206], [1.542, 3.153, 17.206], [6.157, 1.114, 17.516], [3.079, 1.111, 17.52], [1.536, 5.779, 17.484], [4.624, 5.778, 17.484], [4.624, 8.322, 17.764], [1.537, 8.322, 17.763], [0.002, 3.728, 17.887], [3.08, 3.727, 17.896], [4.626, 0.223, 19.19], [1.538, 0.223, 19.19], [0.004, 4.857, 19.224], [3.082, 4.856, 19.225], [1.536, 2.819, 19.584], [4.623, 2.819, 19.585], [3.08, 7.45, 19.516], [6.158, 7.448, 19.504], [0.003, 0.795, 19.898], [3.081, 0.797, 19.891], [1.542, 5.419, 19.909], [4.62, 5.418, 19.908]]}, "structure_relaxed_in_r2scan": {"lattice_angstrom": [[6.157, 0.0, 0.0], [0.0, 9.236, 0.0], [-1.538, 1.32, 38.38]], "species": ["B", "B", "B", "B", "Mg", "Mg", "Mg", "Mg", "B", "B", "B", "B", "B", "B", "B", "B", "Mg", "Mg", "Mg", "Mg", "B", "B", "B", "B", "Si", "Si", "Si", "Si", "Si", "Si", "C", "C", "C", "C", "C", "C", "Si", "Si", "Si", "Si", "Si", "Si", "C", "C", "C", "C", "C", "C", "Si", "Si", "Si", "Si", "Si", "Si", "C", "C", "C", "C", "C", "C", "Si", "Si", "Si", "Si", "Si", "Si", "C", "C", "C", "C", "C", "C", "Si", "Si", "Si", "Si", "Si", "Si", "C", "C", "C", "C", "C", "C", "Si", "Si", "Si", "Si", "Si", "Si", "C", "C", "C", "C", "C", "C", "Si", "Si", "Si", "Si", "Si", "Si", "C", "C", "C", "C", "C", "C", "Si", "Si", "Si", "Si", "Si", "Si", "C", "C", "C", "C", "C", "C", "Si", "Si", "Si", "Si", "Si", "Si", "C", "C", "C", "C", "C", "C", "Si", "Si", "Si", "Si", "Si", "Si", "C", "C", "C", "C", "C", "C", "Si", "Si", "Si", "Si", "Si", "Si", "C", "C", "C", "C", "C", "C", "Si", "Si", "Si", "Si", "Si", "Si", "B", "B", "Mg", "Mg", "B", "B", "Mg", "Mg", "B", "B", "B", "B", "B", "B", "Mg", "Mg", "Mg", "Mg", "B", "B", "B", "B", "B", "B", "B", "B", "Mg", "Mg", "Mg", "Mg", "B", "B", "B", "B", "B", "B", "B", "B", "Mg", "Mg", "Mg", "Mg", "B", "B", "B", "B"], "cartesian_positions_angstrom": [[3.078, 5.325, -17.059], [-0.001, 5.325, -17.059], [4.618, 0.721, -16.994], [1.539, 0.725, -16.976], [3.077, 7.918, -16.737], [0.001, 7.918, -16.737], [4.617, 3.304, -16.686], [1.539, 3.304, -16.683], [4.618, 5.897, -16.386], [1.539, 5.91, -16.399], [0.009, 1.285, -16.265], [3.069, 1.285, -16.265], [1.539, 7.052, -15.033], [4.618, 7.025, -14.968], [0.003, 2.372, -14.844], [3.075, 2.372, -14.844], [3.085, 4.976, -14.764], [6.15, 4.976, -14.765], [4.618, 0.403, -14.69], [1.539, 0.365, -14.548], [0.004, 7.335, -14.284], [3.073, 7.336, -14.284], [4.617, 2.959, -14.091], [1.539, 2.99, -14.091], [6.157, 3.033, -12.686], [3.078, 3.033, -12.686], [5.893, 9.15, -12.439], [3.342, 9.149, -12.439], [2.716, 6.34, -12.41], [0.361, 6.341, -12.411], [6.145, 4.628, -11.577], [3.09, 4.627, -11.576], [-0.005, 1.56, -11.491], [3.083, 1.56, -11.492], [3.09, 7.738, -11.257], [6.145, 7.738, -11.257], [4.618, 4.642, -10.45], [1.539, 1.554, -10.4], [1.539, 4.619, -10.434], [4.617, 1.574, -10.375], [1.539, 7.756, -10.237], [4.618, 7.698, -10.23], [4.618, 3.118, -9.304], [1.539, 3.099, -9.31], [1.539, 6.14, -9.27], [4.618, 0.052, -9.234], [4.617, 6.122, -9.248], [1.539, 0.069, -9.22], [3.08, 3.102, -8.198], [-0.001, 3.102, -8.199], [3.075, 6.141, -8.17], [0.003, 6.141, -8.171], [6.154, 0.041, -8.151], [3.082, 0.042, -8.151], [3.078, 7.704, -7.094], [0.0, 7.703, -7.094], [3.075, 4.617, -7.077], [0.004, 4.617, -7.077], [3.08, 1.575, -7.076], [-0.002, 1.575, -7.076], [1.539, 7.701, -5.998], [4.618, 7.701, -5.998], [4.618, 4.619, -5.991], [1.539, 1.559, -5.989], [1.539, 4.618, -5.987], [4.618, 1.56, -5.987], [1.539, 3.085, -4.892], [1.539, 6.161, -4.903], [1.539, 0.007, -4.907], [4.618, 3.087, -4.893], [4.618, 6.161, -4.904], [4.618, 0.006, -4.906], [3.079, 0.0, -3.81], [3.079, 3.079, -3.81], [3.079, 6.157, -3.81], [6.157, 0.0, -3.81], [6.157, 3.079, -3.81], [6.157, 6.157, -3.81], [3.079, 1.539, -2.721], [3.079, 4.618, -2.721], [3.079, 7.696, -2.721], [6.157, 1.539, -2.721], [6.157, 4.618, -2.721], [6.157, 7.696, -2.721], [4.618, 7.696, -1.633], [4.618, 1.539, -1.633], [4.618, 4.618, -1.633], [1.539, 7.696, -1.633], [1.539, 1.539, -1.633], [1.539, 4.618, -1.633], [4.618, 0.0, -0.544], [4.618, 3.079, -0.544], [4.618, 6.157, -0.544], [1.539, 0.0, -0.544], [1.539, 3.079, -0.544], [1.539, 6.157, -0.544], [0.0, 6.157, 0.544], [0.0, 0.0, 0.544], [0.0, 3.079, 0.544], [3.079, 6.157, 0.544], [3.079, 0.0, 0.544], [3.079, 3.079, 0.544], [0.0, 7.696, 1.633], [0.0, 1.539, 1.633], [0.0, 4.618, 1.633], [3.079, 7.696, 1.633], [3.079, 1.539, 1.633], [3.079, 4.618, 1.633], [1.539, 4.618, 2.721], [1.539, 7.696, 2.721], [1.539, 1.539, 2.721], [4.618, 4.618, 2.721], [4.618, 7.696, 2.721], [4.618, 1.539, 2.721], [1.539, 6.157, 3.81], [1.539, 0.0, 3.81], [1.539, 3.079, 3.81], [4.618, 6.157, 3.81], [4.618, 0.0, 3.81], [4.618, 3.079, 3.81], [3.079, 3.084, 4.899], [3.079, 6.15, 4.898], [3.079, -0.008, 4.906], [6.157, 3.083, 4.9], [6.157, 6.149, 4.897], [6.157, -0.01, 4.904], [6.157, 1.541, 5.978], [3.079, 1.547, 5.979], [-0.0, 7.672, 5.993], [6.157, 4.622, 5.997], [3.078, 4.622, 5.997], [3.079, 7.671, 5.994], [4.619, 1.544, 7.062], [1.539, 1.544, 7.062], [4.619, 7.662, 7.088], [1.539, 7.662, 7.088], [1.539, 4.624, 7.095], [4.618, 4.623, 7.095], [4.613, 9.224, 8.112], [1.545, 9.224, 8.112], [4.623, 3.086, 8.165], [1.534, 3.085, 8.165], [4.618, 6.132, 8.236], [1.539, 6.133, 8.236], [0.0, -0.002, 9.164], [3.079, 9.208, 9.194], [3.079, 3.072, 9.239], [6.158, 3.092, 9.268], [3.079, 6.128, 9.358], [6.157, 6.134, 9.358], [3.079, 1.5, 10.243], [0.0, 1.509, 10.24], [0.0, 7.757, 10.301], [3.079, 7.728, 10.362], [3.079, 4.54, 10.43], [6.157, 4.58, 10.518], [1.538, 1.502, 11.289], [4.62, 1.502, 11.289], [1.499, 7.966, 11.405], [4.659, 7.966, 11.405], [1.593, 4.307, 11.586], [4.564, 4.308, 11.586], [4.622, 0.164, 12.888], [1.537, 0.164, 12.888], [6.158, 6.362, 13.2], [3.079, 7.167, 13.364], [3.997, 4.997, 13.508], [2.161, 4.997, 13.509], [1.589, 2.486, 13.62], [4.57, 2.486, 13.62], [0.001, 0.573, 13.638], [3.079, 0.535, 13.66], [4.561, 6.085, 14.968], [1.597, 6.085, 14.968], [0.001, 1.584, 15.104], [3.08, 1.526, 15.158], [4.638, 8.75, 15.372], [1.521, 8.75, 15.372], [0.001, 4.101, 15.546], [3.08, 4.071, 15.576], [0.001, 6.617, 15.594], [3.079, 6.694, 15.726], [1.55, 2.08, 15.877], [4.61, 2.081, 15.877], [3.079, 7.816, 17.134], [0.001, 7.811, 17.09], [4.618, 3.215, 17.232], [1.54, 3.215, 17.232], [6.158, 1.184, 17.537], [3.08, 1.17, 17.546], [1.537, 5.813, 17.508], [4.622, 5.813, 17.508], [4.625, 8.382, 17.803], [1.535, 8.382, 17.803], [0.002, 3.8, 17.904], [3.08, 3.794, 17.917], [4.625, 0.313, 19.254], [1.533, 0.313, 19.254], [0.0, 4.949, 19.271], [3.079, 4.946, 19.269], [1.538, 2.912, 19.634], [4.621, 2.912, 19.634], [3.079, 7.533, 19.558], [6.158, 7.524, 19.545], [0.001, 0.898, 19.948], [3.08, 0.886, 19.944], [1.54, 5.506, 19.957], [4.62, 5.506, 19.957]]}}, {"contact_face": "(10-11)", "contact_strains_percent": [-1.1, -5.4], "area_angstrom2": 37.9, "formula": "C40B38Mg18Si40", "electron_barrier_eV": 0.38, "hole_barrier_eV": 1.84, "interface_energy_J_per_m2": 2.42, "k_mesh": [4, 4, 1], "largest_force_eV_per_angstrom": 0.085, "relaxation_settled": true, "thickest_mixed_layer_angstrom": 0.0, "contact_atoms": 56, "contact_atoms_over_3.6_angstrom_from_the_semiconductors": 34, "structure_from_the_learned_potential": {"lattice_angstrom": [[6.157, 0.0, 0.0], [0.0, 6.157, 0.0], [-2.545, 2.575, 35.355]], "species": ["B", "B", "B", "Mg", "Mg", "Mg", "B", "B", "B", "B", "B", "B", "Mg", "Mg", "Mg", "B", "B", "B", "B", "C", "C", "Si", "Si", "Si", "Si", "C", "C", "C", "C", "Si", "Si", "Si", "Si", "C", "C", "C", "C", "Si", "Si", "Si", "Si", "C", "C", "C", "C", "Si", "Si", "Si", "Si", "C", "C", "C", "C", "Si", "Si", "Si", "Si", "C", "C", "C", "C", "Si", "Si", "Si", "Si", "C", "C", "C", "C", "Si", "Si", "Si", "Si", "C", "C", "C", "C", "Si", "Si", "Si", "Si", "C", "C", "C", "C", "Si", "Si", "Si", "Si", "C", "C", "C", "C", "Si", "Si", "Si", "Si", "C", "C", "B", "B", "B", "B", "Mg", "Mg", "Mg", "B", "B", "B", "B", "B", "B", "Mg", "Mg", "Mg", "B", "B", "B", "B", "B", "B", "Mg", "Mg", "Mg", "B", "B", "B", "B", "B", "B", "Mg", "Mg", "Mg", "B", "B", "B"], "cartesian_positions_angstrom": [[1.786, 1.234, -15.407], [5.858, 3.25, -15.401], [3.829, 5.317, -15.384], [5.55, 0.88, -15.11], [1.453, 4.988, -15.07], [3.485, 2.937, -15.004], [5.22, 4.634, -14.687], [1.124, 2.652, -14.683], [3.147, 0.54, -14.662], [6.011, 5.421, -13.366], [1.81, 3.389, -13.226], [3.861, 1.246, -13.13], [1.527, 0.975, -13.039], [5.627, 3.035, -12.887], [3.549, 5.09, -12.851], [5.379, 0.66, -12.722], [3.154, 2.684, -12.54], [1.115, 4.702, -12.39], [5.844, 5.502, -11.638], [3.127, 1.574, -11.465], [6.083, 1.077, -11.347], [1.86, 4.678, -10.429], [1.533, 1.462, -10.387], [4.442, 4.691, -10.288], [4.591, 1.489, -10.28], [1.551, 3.08, -9.384], [4.635, 3.087, -9.293], [1.563, 6.142, -9.249], [4.564, 0.02, -9.138], [0.025, 3.1, -8.219], [3.074, 3.078, -8.196], [0.007, 6.146, -8.166], [3.049, 0.008, -8.1], [0.016, 1.557, -7.105], [0.01, 4.608, -7.088], [3.065, 4.598, -7.072], [3.065, 1.566, -7.065], [4.625, 1.551, -6.0], [4.62, 4.608, -5.994], [1.533, 1.554, -5.982], [1.536, 4.609, -5.979], [1.537, 0.002, -4.904], [1.535, 3.081, -4.889], [4.62, 0.001, -4.914], [4.621, 3.079, -4.9], [3.079, 3.079, -3.81], [3.079, 0.0, -3.81], [6.157, 3.079, -3.81], [6.157, 0.0, -3.81], [3.079, 4.618, -2.721], [3.079, 1.539, -2.721], [6.157, 4.618, -2.721], [6.157, 1.539, -2.721], [4.618, 1.539, -1.633], [4.618, 4.618, -1.633], [1.539, 1.539, -1.633], [1.539, 4.618, -1.633], [4.618, 3.079, -0.544], [4.618, 0.0, -0.544], [1.539, 3.079, -0.544], [1.539, 0.0, -0.544], [0.0, 0.0, 0.544], [0.0, 3.079, 0.544], [3.079, 0.0, 0.544], [3.079, 3.079, 0.544], [0.0, 1.539, 1.633], [0.0, 4.618, 1.633], [3.079, 1.539, 1.633], [3.079, 4.618, 1.633], [1.539, 4.618, 2.721], [1.539, 1.539, 2.721], [4.618, 4.618, 2.721], [4.618, 1.539, 2.721], [1.539, 0.0, 3.81], [1.539, 3.079, 3.81], [4.618, 0.0, 3.81], [4.618, 3.079, 3.81], [3.088, 3.08, 4.892], [3.088, -0.004, 4.902], [6.148, 3.082, 4.894], [6.149, -0.009, 4.907], [6.136, 1.549, 5.975], [3.099, 1.549, 5.982], [3.091, 4.605, 5.997], [6.144, 4.6, 6.013], [1.536, 1.564, 7.013], [1.555, 4.608, 7.076], [4.623, 1.538, 7.104], [4.602, 4.589, 7.127], [1.523, 0.049, 8.05], [1.561, 3.052, 8.158], [4.614, 6.135, 8.202], [4.621, 3.062, 8.29], [0.054, 0.02, 9.191], [3.009, 0.169, 9.198], [0.082, 3.077, 9.293], [3.026, 2.755, 9.337], [0.462, 4.683, 10.257], [6.123, 1.486, 10.375], [2.196, 4.927, 10.548], [2.999, 3.495, 11.299], [5.013, 1.456, 11.448], [0.88, 5.388, 11.632], [2.609, 1.06, 11.765], [4.663, 5.137, 11.798], [0.568, 3.083, 11.948], [0.296, 0.748, 12.04], [4.31, 2.8, 12.134], [2.279, 4.756, 12.275], [1.002, 1.463, 13.57], [5.047, 3.487, 13.593], [3.066, 5.548, 13.596], [4.761, 1.123, 13.921], [2.71, 3.156, 13.982], [0.659, 5.215, 14.024], [2.384, 0.782, 14.292], [4.448, 4.909, 14.312], [0.309, 2.825, 14.317], [1.063, 3.58, 15.717], [3.124, 1.526, 15.712], [5.185, 5.648, 15.714], [4.852, 3.265, 16.081], [0.747, 1.213, 16.076], [2.806, 5.317, 16.083], [2.479, 2.936, 16.424], [4.533, 0.892, 16.429], [0.431, 4.996, 16.437], [3.227, 3.687, 17.826], [5.284, 1.638, 17.837], [1.174, 5.741, 17.839], [0.848, 3.366, 18.196], [2.901, 1.307, 18.185], [4.954, 5.422, 18.191], [4.643, 3.053, 18.546], [0.539, 0.995, 18.55], [2.574, 5.088, 18.552]]}, "structure_relaxed_in_r2scan": {"lattice_angstrom": [[6.157, 0.0, 0.0], [0.0, 6.157, 0.0], [-2.555, 2.571, 35.469]], "species": ["B", "B", "B", "Mg", "Mg", "Mg", "B", "B", "B", "B", "B", "B", "Mg", "Mg", "Mg", "B", "B", "B", "B", "C", "C", "Si", "Si", "Si", "Si", "C", "C", "C", "C", "Si", "Si", "Si", "Si", "C", "C", "C", "C", "Si", "Si", "Si", "Si", "C", "C", "C", "C", "Si", "Si", "Si", "Si", "C", "C", "C", "C", "Si", "Si", "Si", "Si", "C", "C", "C", "C", "Si", "Si", "Si", "Si", "C", "C", "C", "C", "Si", "Si", "Si", "Si", "C", "C", "C", "C", "Si", "Si", "Si", "Si", "C", "C", "C", "C", "Si", "Si", "Si", "Si", "C", "C", "C", "C", "Si", "Si", "Si", "Si", "C", "C", "B", "B", "B", "B", "Mg", "Mg", "Mg", "B", "B", "B", "B", "B", "B", "Mg", "Mg", "Mg", "B", "B", "B", "B", "B", "B", "Mg", "Mg", "Mg", "B", "B", "B", "B", "B", "B", "Mg", "Mg", "Mg", "B", "B", "B"], "cartesian_positions_angstrom": [[1.759, 1.205, -15.43], [5.811, 3.221, -15.411], [3.822, 5.317, -15.425], [5.548, 0.87, -15.124], [1.452, 4.976, -15.096], [3.47, 2.928, -15.014], [5.211, 4.622, -14.674], [1.112, 2.641, -14.664], [3.125, 0.521, -14.643], [5.986, 5.399, -13.349], [1.775, 3.369, -13.233], [3.85, 1.229, -13.165], [1.518, 0.957, -13.036], [5.621, 3.015, -12.881], [3.534, 5.074, -12.852], [5.362, 0.64, -12.726], [3.186, 2.69, -12.573], [1.115, 4.683, -12.363], [5.849, 5.505, -11.645], [3.117, 1.576, -11.483], [6.075, 1.095, -11.362], [1.866, 4.665, -10.428], [1.536, 1.46, -10.403], [4.426, 4.686, -10.295], [4.581, 1.508, -10.3], [1.55, 3.067, -9.38], [4.636, 3.087, -9.287], [1.568, 6.138, -9.258], [4.571, 0.029, -9.157], [0.025, 3.094, -8.223], [3.074, 3.066, -8.198], [0.009, 6.151, -8.177], [3.055, 0.008, -8.112], [0.018, 1.554, -7.104], [0.012, 4.61, -7.096], [3.066, 4.597, -7.079], [3.066, 1.558, -7.063], [4.627, 1.548, -6.002], [4.621, 4.607, -6.003], [1.533, 1.552, -5.983], [1.536, 4.61, -5.987], [1.538, 0.001, -4.903], [1.535, 3.082, -4.89], [4.62, -0.001, -4.914], [4.622, 3.078, -4.901], [3.079, 3.079, -3.81], [3.079, 0.0, -3.81], [6.157, 3.079, -3.81], [6.157, 0.0, -3.81], [3.079, 4.618, -2.721], [3.079, 1.539, -2.721], [6.157, 4.618, -2.721], [6.157, 1.539, -2.721], [4.618, 1.539, -1.633], [4.618, 4.618, -1.633], [1.539, 1.539, -1.633], [1.539, 4.618, -1.633], [4.618, 3.079, -0.544], [4.618, 0.0, -0.544], [1.539, 3.079, -0.544], [1.539, 0.0, -0.544], [0.0, 0.0, 0.544], [0.0, 3.079, 0.544], [3.079, 0.0, 0.544], [3.079, 3.079, 0.544], [0.0, 1.539, 1.633], [0.0, 4.618, 1.633], [3.079, 1.539, 1.633], [3.079, 4.618, 1.633], [1.539, 4.618, 2.721], [1.539, 1.539, 2.721], [4.618, 4.618, 2.721], [4.618, 1.539, 2.721], [1.539, 0.0, 3.81], [1.539, 3.079, 3.81], [4.618, 0.0, 3.81], [4.618, 3.079, 3.81], [3.086, 3.081, 4.896], [3.087, -0.003, 4.907], [6.148, 3.083, 4.894], [6.15, -0.008, 4.908], [6.141, 1.55, 5.972], [3.099, 1.55, 5.987], [3.086, 4.606, 6.002], [6.145, 4.601, 6.01], [1.533, 1.561, 7.021], [1.547, 4.609, 7.084], [4.631, 1.54, 7.104], [4.603, 4.592, 7.128], [1.512, 0.045, 8.064], [1.558, 3.05, 8.164], [4.61, 6.137, 8.194], [4.63, 3.066, 8.285], [0.034, 0.034, 9.207], [3.011, 0.186, 9.204], [0.08, 3.077, 9.309], [3.033, 2.756, 9.332], [0.445, 4.694, 10.266], [6.127, 1.494, 10.389], [2.187, 4.918, 10.545], [3.022, 3.508, 11.267], [4.998, 1.431, 11.47], [0.896, 5.41, 11.631], [2.622, 1.08, 11.751], [4.683, 5.161, 11.794], [0.576, 3.096, 11.939], [0.316, 0.772, 12.065], [4.33, 2.84, 12.135], [2.295, 4.787, 12.252], [1.026, 1.495, 13.538], [5.048, 3.496, 13.576], [3.072, 5.56, 13.58], [4.771, 1.143, 13.914], [2.724, 3.163, 13.998], [0.667, 5.228, 14.026], [2.384, 0.798, 14.324], [4.474, 4.961, 14.316], [0.33, 2.854, 14.338], [1.061, 3.575, 15.727], [3.117, 1.526, 15.726], [5.19, 5.656, 15.718], [4.858, 3.271, 16.108], [0.748, 1.214, 16.11], [2.811, 5.328, 16.111], [2.501, 2.96, 16.466], [4.527, 0.894, 16.498], [0.437, 5.012, 16.498], [3.226, 3.692, 17.862], [5.255, 1.612, 17.898], [1.155, 5.727, 17.895], [0.848, 3.365, 18.261], [2.889, 1.307, 18.256], [4.947, 5.408, 18.26], [4.644, 3.055, 18.643], [0.534, 0.999, 18.647], [2.566, 5.079, 18.661]]}}], "notes_on_the_results": {"notes": ["the search could add or remove atoms at the chemical potentials given, as if from a reservoir, and the interface energy includes what that gained; had the two crystals been their only source, with pure elements left over, the same cells would give 2.62 J/m², or less if those elements reacted in turn"]}, "run_times": ["structure search with the learned potential PET-MAD, 2 runs (136 to 208 atoms): 912 to 917 s each on 16 vCPUs (AMD EPYC).", "r²SCAN relaxation in our DFT code, 2 runs (136 to 208 atoms): 83 to 274 s each on 16 vCPUs (AMD EPYC, Intel Xeon).", "r²SCAN single point in our DFT code (208 atoms): 828 s on 16 vCPUs (Intel Xeon).", "r²SCAN single point in our DFT code (136 atoms): 95 s on 16 vCPUs (Intel Xeon)."]}